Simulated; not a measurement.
{"formula": "Ta3Nb2Mo2", "space_group": "R-3m", "property": "electric field gradients and quadrupole couplings", "method": {"name": "r²SCAN", "program": "dft", "known_error": "In our tests on 74 crystals, 83 quadrupole couplings of various elements lay typically 10% from the measured ones, and within 25% four times in five, though small ones can be far off."}, "notes": ["The gradients are for atoms at rest. Vzz is the tensor's principal value of largest size. A coupling is the size of eQVzz/h, for the isotope's tabulated quadrupole moment Q (Stone, IAEA, INDC(NDS)-0833, 2021). A site's number counts its element's sites in the structure's order.", "Spin–orbit coupling is left out, which can move the gradients at and beside Ta. In our tests it moved some heavy elements' by next to nothing, and Bi's in Bi₂Se₃ by over half."], "caution": "Some of these results are doubtful; see the notes after them.", "values": {"sites": {"Ta1": {"Vzz_1e21_V_per_m2": 4.0, "asymmetry": 0.0, "isotope": "181Ta", "quadrupole_coupling_size_MHz": 306, "highest_NQR_line_MHz": 65.7}, "Ta2": {"Vzz_1e21_V_per_m2": -4.23, "asymmetry": 0.0, "isotope": "181Ta", "quadrupole_coupling_size_MHz": 324, "highest_NQR_line_MHz": 69.4}, "Nb": {"Vzz_1e21_V_per_m2": 0.86, "asymmetry": 0.0, "Vzz_axis": "along c (along its bonds to Mo and Nb)", "isotope": "93Nb", "quadrupole_coupling_size_MHz": 6.62, "highest_NQR_line_MHz": 1.1}, "Mo": {"Vzz_1e21_V_per_m2": null}}}, "structure": {"cell": {"a": 4.62, "c": 19.603}, "sites": [["Ta", "3a", 0, 0, 0], ["Ta", "6c", 0, 0, 0.1461], ["Nb", "6c", 0, 0, 0.4248], ["Mo", "6c", 0, 0, 0.2847]], "relaxed_in": "r²SCAN", "starting_structure": "a calculated one from the Alexandria database"}, "ground_state": {"method": "r²SCAN", "program": "dft", "energy_above_hull_meV_per_atom": 36, "magnetic_order": "none"}, "notes_on_the_results": {"notes": ["In 10²¹ V/m², Vzz comes out as +0.08 (asymmetry 0.00) at Mo. That isn't given as a value, since it changes much with the k-points.", "By Löwdin's projections, Nb's d orbitals hold 4.31 electrons, and dxy + dx²−y² − (dxz + dyz)/2 − dz² is +0.04, with z along the axis of Vzz. These counts move charge from anions to cations, so they compare only between sites with like neighbours, and to about 0.03 electron. A positive imbalance makes Vzz more positive, but uneven p orbitals, which aren't counted, often outweigh it.", "At Ta1 and Ta2, a coarser mesh of k-points may change the gradient by up to a quarter, or by 0.04 × 10²¹ V/m² where it is small."]}, "run_times": {"this_property": ["r²SCAN single point with electric field gradients (7 atoms, 4,000 k-points): 12 s on 16 vCPUs (AMD EPYC).", "r²SCAN single point with electric field gradients (7 atoms, 1,568 k-points): 20 s on 4 vCPUs (AMD EPYC).", "r²SCAN single point (7 atoms, 864 k-points): 14 s on 4 vCPUs (AMD EPYC).", "Together these used 5.5 vCPU-minutes."]}}